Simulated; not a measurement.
{"material": "amorphous B₀.₈Mg₀.₂O₁.₄ on 4H-SiC", "family": "amorphous insulators on GaN and silicon carbide", "design": {"channel": "4H-SiC", "host": "B", "guest": "Mg", "share": 0.2, "nitrogen": 0}, "what": "one cell of amorphous B₀.₈Mg₀.₂O₁.₄", "formula": "Mg11B44O77", "method": "Quenched from the melt with the learned potential PET-MAD, which also gave the vibrations, and relaxed with its cell in r²SCAN (our DFT code). The gap with vibrations is from one snapshot, so its difference from the gap at rest is noisy. A gap is at Γ. It passes over one filled level for every 20 anions, and up to as many empty ones that are spread over fewer than ten atoms. The optical permittivity is from r²SCAN in VASP.", "check_against_measurements": {"summary": "Barriers for holes were compared with 18 photoemission values from three groups, mostly of simple oxides on GaN. A change of insulator within one group's values was 0.63 eV off, against 1.03 eV for predicting no change, but among the metal oxides alone it was hardly better than predicting no change. Barriers for electrons failed the same check (1.6 eV off, no better than no change), and oxynitrides, the interface's own dipole and the other properties are unchecked.", "properties": {"barrier for holes": {"bar": "missed, with an error in a change of 0.63 eV, where 0.5 was allowed and predicting no change gives 1.03", "least_change_taken_as_resolved": "0.65 eV"}}, "failed": {"barrier for electrons": "an error in a change of 1.63 eV, against a bar of 0.50 and 1.60 for predicting no change"}}, "caveats": ["The hybrid's gaps of these glasses can miss those of real films by about 2 eV either way. Silica's is 9.9 eV against a measured 8.9 (Afanas'ev and Stesmans, 2000), and MgO's barriers on GaN are 2.3 eV for holes and 0.1 for electrons, against a measured 1.2 and 2.8 (Supardan and colleagues, 2019)."], "caution": "Some of these results are doubtful; see the notes after them.", "quench_ps": 14.4, "partly_crystallised": false, "density_g_cm3": 1.903, "optical_permittivity_zz": 2.158, "gap_ev": {"r2scan": 5.228, "hse06": 6.365, "dielectric_dependent_pbe0": 9.254, "dielectric_dependent_pbe0_with_vibrations": 8.965}, "cations": {"B": {"anions_around": 3.045, "median_bond_angstrom": 1.375}, "Mg": {"anions_around": 4.909, "median_bond_angstrom": 2.03}}, "largest_force_left_ev_angstrom": 0.491, "structure_from_learned_potential": {"lattice_angstrom": [[12.595, 0.0, 0.0], [0.0, 12.595, 0.0], [0.0, 0.0, 12.595]], "sites_fractional": [["B", 0.946, 0.6257, 0.4583], ["O", 0.1605, 0.2639, 0.3662], ["B", 0.8281, 0.042, 0.4041], ["O", 0.6108, 0.4234, 0.1116], ["O", 0.9225, 0.4037, 0.7854], ["O", 0.5452, 0.0626, 0.9488], ["B", 0.8452, 0.0475, 0.5776], ["O", 0.4747, 0.3399, 0.2113], ["O", 0.8063, 0.3578, 0.4371], ["B", 0.6387, 0.0346, 0.889], ["Mg", 0.9261, 0.8373, 0.513], ["O", 0.8431, 0.1083, 0.9659], ["B", 0.6681, 0.3258, 0.6916], ["B", 0.5896, 0.5644, 0.2998], ["B", 0.5421, 0.7715, 0.6126], ["B", 0.0179, 0.6118, 0.8006], ["B", 0.0352, 0.0413, 0.5268], ["O", 0.0437, 0.1254, 0.4321], ["O", 0.5677, 0.014, 0.1334], ["Mg", 0.6266, 0.1154, 0.6896], ["O", 0.6749, 0.5487, 0.7914], ["B", 0.4185, 0.3203, 0.1193], ["B", 0.5621, 0.4042, 0.2065], ["B", 0.5536, 0.4087, 0.0197], ["B", 0.6365, 0.8468, 0.2828], ["O", 0.7926, 0.3001, 0.2444], ["O", 0.346, 0.5893, 0.9045], ["B", 0.526, 0.7101, 0.1761], ["O", 0.8837, 0.7095, 0.4523], ["O", 0.9015, 0.8139, 0.6771], ["O", 0.8961, 0.5281, 0.4994], ["B", 0.7942, 0.0174, 0.0167], ["O", 0.6138, 0.839, 0.6586], ["O", 0.9108, 0.0309, 0.3294], ["O", 0.5837, 0.7974, 0.201], ["O", 0.6855, 0.9418, 0.2609], ["O", 0.3102, 0.9749, 0.9224], ["O", 0.0231, 0.7191, 0.7858], ["O", 0.7794, 0.33, 0.6915], ["B", 0.6248, 0.4625, 0.8319], ["B", 0.3246, 0.6321, 0.8177], ["B", 0.8152, 0.7837, 0.7385], ["Mg", 0.8293, 0.1541, 0.2332], ["O", 0.3298, 0.8015, 0.992], ["O", 0.7653, 0.1004, 0.6204], ["O", 0.017, 0.5479, 0.7137], ["B", 0.3537, 0.699, 0.6291], ["B", 0.714, 0.6444, 0.83], ["O", 0.2131, 0.8587, 0.4944], ["O", 0.7976, 0.7296, 0.1179], ["O", 0.3039, 0.1441, 0.9946], ["O", 0.5307, 0.6133, 0.22], ["O", 0.0054, 0.8116, 0.0206], ["O", 0.9911, 0.1795, 0.2536], ["O", 0.755, 0.0554, 0.1288], ["B", 0.9869, 0.4434, 0.7077], ["B", 0.1715, 0.4958, 0.1377], ["O", 0.8994, 0.4457, 0.3256], ["O", 0.4597, 0.3526, 0.023], ["O", 0.8373, 0.2583, 0.8598], ["O", 0.0327, 0.9983, 0.0603], ["Mg", 0.1652, 0.1119, 0.719], ["O", 0.5737, 0.7113, 0.5279], ["Mg", 0.7419, 0.2301, 0.5188], ["O", 0.6344, 0.6193, 0.3801], ["B", 0.072, 0.2848, 0.6412], ["B", 0.2667, 0.8807, 0.9444], ["Mg", 0.0281, 0.5377, 0.2873], ["O", 0.8618, 0.9246, 0.0291], ["B", 0.5348, 0.9943, 0.0303], ["Mg", 0.7545, 0.8095, 0.9892], ["O", 0.9498, 0.0695, 0.5947], ["O", 0.0185, 0.5707, 0.9007], ["B", 0.6166, 0.7142, 0.4302], ["O", 0.1631, 0.8569, 0.9311], ["O", 0.3201, 0.2764, 0.1273], ["O", 0.7707, 0.1311, 0.3946], ["O", 0.141, 0.681, 0.9967], ["O", 0.1632, 0.0887, 0.8784], ["O", 0.6393, 0.8103, 0.3835], ["O", 0.0723, 0.2309, 0.7306], ["O", 0.3166, 0.1153, 0.7098], ["Mg", 0.1164, 0.2832, 0.2235], ["O", 0.2588, 0.5524, 0.1535], ["B", 0.8267, 0.3579, 0.3204], ["B", 0.8774, 0.6802, 0.1516], ["B", 0.144, 0.9298, 0.5159], ["B", 0.4309, 0.8125, 0.0345], ["O", 0.1499, 0.2172, 0.0818], ["O", 0.0556, 0.7554, 0.599], ["O", 0.1199, 0.4974, 0.0363], ["O", 0.6939, 0.1322, 0.8485], ["O", 0.1382, 0.0264, 0.5794], ["B", 0.0001, 0.7586, 0.6858], ["B", 0.1005, 0.7831, 0.9809], ["O", 0.4926, 0.0779, 0.6254], ["B", 0.9886, 0.1119, 0.3342], ["O", 0.4504, 0.7222, 0.0952], ["O", 0.6097, 0.375, 0.7685], ["B", 0.2561, 0.2136, 0.0635], ["O", 0.5983, 0.4569, 0.2954], ["O", 0.1266, 0.2445, 0.5532], ["O", 0.4445, 0.7557, 0.6555], ["B", 0.7893, 0.166, 0.8896], ["B", 0.9716, 0.9177, 0.0388], ["O", 0.4953, 0.8924, 0.0146], ["O", 0.6081, 0.9791, 0.7885], ["B", 0.1179, 0.2229, 0.4489], ["O", 0.0253, 0.3838, 0.6264], ["O", 0.5888, 0.4602, 0.9331], ["B", 0.6676, 0.0036, 0.1724], ["O", 0.7061, 0.9702, 0.9586], ["O", 0.0371, 0.9383, 0.4747], ["O", 0.6837, 0.6987, 0.9136], ["Mg", 0.0613, 0.1261, 0.99], ["O", 0.1173, 0.4383, 0.2125], ["B", 0.0895, 0.5817, 0.9807], ["Mg", 0.1664, 0.7083, 0.5013], ["O", 0.7548, 0.866, 0.777], ["Mg", 0.3039, 0.6426, 0.0444], ["O", 0.6251, 0.2619, 0.6183], ["B", 0.2562, 0.072, 0.9272], ["O", 0.2974, 0.6752, 0.7315], ["O", 0.9558, 0.6291, 0.1861], ["B", 0.4034, 0.096, 0.6659], ["B", 0.8705, 0.4513, 0.435], ["O", 0.797, 0.6818, 0.7618], ["O", 0.0496, 0.6157, 0.4222], ["O", 0.8259, 0.9729, 0.4916], ["B", 0.8465, 0.329, 0.7781], ["O", 0.3095, 0.6661, 0.5433], ["B", 0.6544, 0.8926, 0.7435]]}, "structure_after_r2scan": {"lattice_angstrom": [[11.196, 0.09, 0.632], [0.09, 12.123, -0.079], [0.632, -0.079, 12.736]], "sites_fractional": [["B", 0.9378, 0.6054, 0.5004], ["O", 0.2397, 0.2027, 0.2675], ["B", 0.858, 0.0205, 0.412], ["O", 0.5888, 0.4787, 0.1234], ["O", 0.0106, 0.3352, 0.7299], ["O", 0.5311, 0.0933, 0.004], ["B", 0.9321, 0.0468, 0.5728], ["O", 0.4155, 0.3758, 0.181], ["O", 0.7841, 0.3394, 0.4591], ["B", 0.623, 0.0435, 0.9339], ["Mg", 0.9737, 0.8183, 0.5089], ["O", 0.8581, 0.114, 0.994], ["B", 0.6864, 0.3394, 0.7404], ["B", 0.4898, 0.6025, 0.322], ["B", 0.4991, 0.7583, 0.677], ["B", 0.0292, 0.5768, 0.7817], ["B", 0.1264, 0.0022, 0.4634], ["O", 0.1105, 0.0795, 0.3727], ["O", 0.5212, 0.0492, 0.1854], ["Mg", 0.708, 0.0977, 0.7237], ["O", 0.655, 0.5965, 0.7853], ["B", 0.4047, 0.3444, 0.0782], ["B", 0.5033, 0.4479, 0.2022], ["B", 0.5745, 0.4507, 0.021], ["B", 0.5707, 0.8794, 0.3261], ["O", 0.778, 0.2991, 0.2655], ["O", 0.3603, 0.6148, 0.9826], ["B", 0.4217, 0.7671, 0.2271], ["O", 0.8731, 0.6968, 0.5163], ["O", 0.9478, 0.8575, 0.7158], ["O", 0.8812, 0.5025, 0.5367], ["B", 0.7911, 0.0247, 0.0511], ["O", 0.5637, 0.8354, 0.7249], ["O", 0.9331, 0.9921, 0.3204], ["O", 0.4972, 0.8446, 0.2545], ["O", 0.6492, 0.9617, 0.2937], ["O", 0.2767, 0.983, 0.8956], ["O", 0.036, 0.694, 0.7907], ["O", 0.801, 0.3627, 0.7699], ["B", 0.6334, 0.5009, 0.8373], ["B", 0.3402, 0.586, 0.8924], ["B", 0.829, 0.8335, 0.7423], ["Mg", 0.8306, 0.1501, 0.2524], ["O", 0.2265, 0.8565, 0.0344], ["O", 0.8592, 0.1174, 0.6282], ["O", 0.0375, 0.529, 0.6866], ["B", 0.3398, 0.6191, 0.7083], ["B", 0.7029, 0.691, 0.8242], ["O", 0.2873, 0.7767, 0.4507], ["O", 0.7528, 0.7351, 0.148], ["O", 0.3171, 0.1736, 0.8968], ["O", 0.4248, 0.6591, 0.2521], ["O", 0.9611, 0.8009, 0.9535], ["O", 0.0092, 0.1473, 0.2292], ["O", 0.7364, 0.0687, 0.1546], ["B", 0.0546, 0.4164, 0.6621], ["B", 0.1209, 0.4906, 0.132], ["O", 0.8773, 0.4523, 0.3526], ["O", 0.4841, 0.3813, 0.9979], ["O", 0.9045, 0.2175, 0.8494], ["O", 0.0678, 0.9701, 0.9725], ["Mg", 0.2235, 0.0864, 0.6385], ["O", 0.5199, 0.7337, 0.5735], ["Mg", 0.7318, 0.1983, 0.5376], ["O", 0.531, 0.6475, 0.4081], ["B", 0.1647, 0.2907, 0.5284], ["B", 0.1885, 0.9093, 0.934], ["Mg", 0.0293, 0.5455, 0.2988], ["O", 0.8749, 0.9351, 0.0666], ["B", 0.4761, 0.0432, 0.0894], ["Mg", 0.7588, 0.8105, 0.0146], ["O", 0.0559, 0.0428, 0.5611], ["O", 0.0194, 0.519, 0.8724], ["B", 0.5356, 0.7417, 0.4681], ["O", 0.1607, 0.8217, 0.8652], ["O", 0.3086, 0.2832, 0.0595], ["O", 0.7894, 0.1106, 0.4092], ["O", 0.1091, 0.66, 0.9644], ["O", 0.1667, 0.1021, 0.7934], ["O", 0.5722, 0.8407, 0.4246], ["O", 0.2345, 0.2237, 0.5735], ["O", 0.3909, 0.0412, 0.6528], ["Mg", 0.1368, 0.2571, 0.1649], ["O", 0.1509, 0.5898, 0.172], ["B", 0.8084, 0.3561, 0.3429], ["B", 0.8322, 0.6933, 0.1991], ["B", 0.2289, 0.8702, 0.4549], ["B", 0.3172, 0.8869, 0.0922], ["O", 0.1372, 0.2067, 0.0128], ["O", 0.0901, 0.7539, 0.6103], ["O", 0.1113, 0.4741, 0.0232], ["O", 0.7062, 0.1353, 0.8775], ["O", 0.2489, 0.9815, 0.4863], ["B", 0.0303, 0.7696, 0.702], ["B", 0.0705, 0.7498, 0.8983], ["O", 0.6111, 0.0674, 0.6007], ["B", 0.0226, 0.0705, 0.3007], ["O", 0.3395, 0.796, 0.1571], ["O", 0.5988, 0.412, 0.7804], ["B", 0.2559, 0.2215, 0.9832], ["O", 0.5058, 0.4925, 0.3012], ["O", 0.1274, 0.2707, 0.4286], ["O", 0.4141, 0.7024, 0.7382], ["B", 0.8141, 0.1597, 0.9084], ["B", 0.9721, 0.9045, 0.9977], ["O", 0.3736, 0.9831, 0.086], ["O", 0.5734, 0.9869, 0.8464], ["B", 0.1748, 0.1957, 0.3557], ["O", 0.1187, 0.392, 0.5711], ["O", 0.6493, 0.495, 0.9435], ["B", 0.633, 0.0261, 0.2088], ["O", 0.7033, 0.974, 0.9902], ["O", 0.1075, 0.8885, 0.4282], ["O", 0.6705, 0.746, 0.9125], ["Mg", 0.0424, 0.1296, 0.9184], ["O", 0.085, 0.4101, 0.1993], ["B", 0.0786, 0.5508, 0.9564], ["Mg", 0.1966, 0.6506, 0.5206], ["O", 0.7482, 0.9205, 0.7536], ["Mg", 0.2305, 0.6928, 0.0766], ["O", 0.6701, 0.253, 0.6784], ["B", 0.2569, 0.0841, 0.8554], ["O", 0.3088, 0.5515, 0.8036], ["O", 0.9125, 0.6527, 0.2481], ["B", 0.4987, 0.0549, 0.6237], ["B", 0.8504, 0.4374, 0.462], ["O", 0.7988, 0.7277, 0.7541], ["O", 0.0522, 0.5975, 0.4458], ["O", 0.881, 0.9665, 0.5048], ["B", 0.9037, 0.3071, 0.7789], ["O", 0.2947, 0.5967, 0.6224], ["B", 0.6226, 0.9051, 0.782]]}, "notes_on_the_results": {"known_limit": "Against 12 measured cases on GaN and SiC, ten of this method's conduction edges were within about 0.8 eV, as often high as low. MgO's was about 3 eV too low, and that of an oxide of Al and Ti 1.5 eV too high. So a change in the barrier for electrons between insulators was no better than predicting none. "}, "run_times": ["r²SCAN and HSE06 on the channel's crystal in our DFT code (8 atoms): 8 s on 16 vCPUs (Intel Xeon).", "melt, quench and vibrations of the glass with PET-MAD, 6 runs (132 atoms): 3,527 to 3,620 s each on 4 vCPUs (AMD EPYC).", "r²SCAN relaxation of the glass in our DFT code, 6 runs (132 atoms): 134 to 739 s each on 16 vCPUs (AMD EPYC, Intel Xeon).", "levels of the glass in our DFT code, once with HSE06 and twice with dielectric-dependent PBE0, 6 runs (132 atoms): 233 to 580 s each on 16 vCPUs (AMD EPYC, Intel Xeon).", "melt and quench of the insulator on the channel with PET-MAD, 10 runs (300 atoms): 904 to 1,812 s each on 16 vCPUs (AMD EPYC, Intel Xeon).", "r²SCAN relaxation of the stack in our DFT code, 10 runs (396 atoms): 189 to 757 s each on 16 vCPUs (AMD EPYC, Intel Xeon)."]}